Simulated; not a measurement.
{"formula": "Ag5BiCl12", "space_group": "P-1", "property": "Bader charges", "method": {"name": "r²SCAN+rVV10, with Bader's analysis of the density", "program": "our DFT code", "known_error": "In our tests on over 100 crystals, our DFT code's and VASP's mean charges of an element differed by 0.01 e in the median, and by about 0.3 e at most, in perchlorates, where our DFT code's match a calculation with all the electrons."}, "notes": ["Sites are numbered by element in the order of the structure's list, and are given only where an element's atoms differ by 0.05 e or more.", "A Bader charge is not an oxidation state: in a salt it's usually smaller, and in an alloy it also counts how the atoms share the space.", "Our own script averages the atoms' charges, and gives any maximum of the density on a bond between two like atoms of a non-metal or metalloid to those atoms.", "The values leave out spin–orbit coupling.", "The remaining notes are on the crystal's structure and ground state.", "Without a U, the gap in r²SCAN+rVV10 of a compound with moments on an open d shell can be several times too narrow.", "r²SCAN+rVV10 can choose the wrong magnetic order, or give one to a crystal that really has none."], "caution": "The crystal's structure or ground state is in some doubt; see the notes after the results.", "values": {"mean_charges_e": {"Ag": 0.8, "Bi": 1.74, "Cl": -0.48}, "charges_of_unlike_sites_e": {"Ag1": 0.84, "Ag2": 0.73, "Ag3": 0.84, "Cl1": -0.42, "Cl2": -0.51, "Cl3": -0.54, "Cl4": -0.43, "Cl5": -0.43, "Cl6": -0.54}, "mean_basin_volumes_Å3": {"Ag": 17.5, "Bi": 19.9, "Cl": 28.2}}, "structure": {"cell": {"a": 6.559, "b": 6.559, "c": 11.717, "alpha": 86.61, "beta": 77.96, "gamma": 65.09}, "sites": [["Ag", "1a", 0, 0, 0], ["Ag", "2i", 0.1748, 0.6735, 0.4994], ["Ag", "2i", 0.3334, 0.3316, 0.9979], ["Bi", "1f", 0.5, 0, 0.5], ["Cl", "2i", -0.0013, 0.2968, 0.1233], ["Cl", "2i", 0.111, 0.3504, 0.6168], ["Cl", "2i", 0.2289, 0.9696, 0.363], ["Cl", "2i", 0.3381, 0.0366, 0.8749], ["Cl", "2i", 0.3265, 0.6283, 0.122], ["Cl", "2i", 0.4219, 0.6838, 0.6377]], "relaxed_in": "r²SCAN+rVV10", "starting_structure": "a calculated one from the Alexandria database"}, "ground_state": {"method": "r²SCAN+rVV10", "program": "our DFT code", "energy_above_hull_meV_per_atom": 34, "magnetic_order": "antiferromagnetic", "kind_of_order_is_decided_in_this_method": false}, "notes_on_the_results": {"notes": ["The remaining notes are on the crystal's structure and ground state.", "The magnetic order is undecided, since the lowest states are too close to rank with confidence.", "The ground state's band edges weren't searched for again with spin–orbit coupling, so its gap with that may be too wide."]}, "run_times": {"this_property": ["Our DFT code, r²SCAN+rVV10 single point with Bader charges (36 atoms, 128 k-points, spin-polarised): 6.2 min on 16 vCPUs (Intel Xeon)."]}}